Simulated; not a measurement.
{"formula": "Ba3YRu2O9", "space_group": "P-3m1", "property": "a calculation that gave no result", "of": {"calculation": "a sum over the Fermi surface"}, "method": {"name": "a sum over the Fermi surface, for the crystal as relaxed in r²SCAN", "program": "dft"}, "notes": ["The remaining notes are on the crystal's structure and ground state.", "Without a U, r²SCAN can turn an insulating oxide or halide with moments into a metal.", "r²SCAN can give a metal moments that are too large, or that the real one lacks, and can choose the wrong order."], "caution": "The crystal's structure or ground state is in some doubt; see the notes after the results.", "structure": {"cell": {"a": 5.817, "c": 7.165}, "sites": [["Ba", "1a", 0, 0, 0], ["Ba", "2d", "1/3", "2/3", 0.3237], ["Y", "1b", 0, 0, 0.5], ["Ru", "2d", "1/3", "2/3", 0.8386], ["O", "3e", 0.5, 0, 0], ["O", "6i", 0.1768, 0.8232, 0.6822]], "relaxed_in": "r²SCAN", "starting_structure": "a calculated one from the Alexandria database"}, "ground_state": {"method": "r²SCAN", "program": "dft", "energy_above_hull_meV_per_atom": 11, "magnetic_order": "ferromagnetic", "kind_of_order_is_decided_in_this_method": false}, "notes_on_the_results": {"notes": ["The sums over the Fermi surface didn't settle. Its pockets are too small for the densest k-meshes that were used.", "The remaining notes are on the crystal's structure and ground state.", "The crystal lies 11 meV per atom above another structure of this formula, one from the Materials Project in space group P6_3/mmc.", "The magnetic order is undecided, since the lowest states are too close to rank with confidence.", "The Ru ions lie on a symmetry axis and, by a rough count from the net moment, may have their d level partly filled, and no run started from a Jahn–Teller distortion that alternates from ion to ion. So r²SCAN could have missed a gap that needs such a distortion, or an order of the orbitals or charges.", "The ground state leaves out spin–orbit coupling, which is strong on Ru, and can change or remove the moments, and with them the order and any gap."]}, "run_times": {"this_calculation": ["r²SCAN single point with band energies, 41 runs (15 atoms, 576 k-points, spin-polarised): from 22 s (bands at 101 k-points) to 1.8 min (bands at 664 k-points) on 16 vCPUs, summing to 34 min.", "BoltzTraP2, band interpolation and Boltzmann transport, 5 runs (15 atoms, 3 bands): from 2 s (55 irreducible k-points) to 33 s (2,206 irreducible k-points) on 4 vCPUs (AMD EPYC), summing to 45 s.", "BoltzTraP2, band interpolation and Boltzmann transport, 2 runs (15 atoms, 3 bands): 2.9 min (6,569 irreducible k-points) and 17 min (14,606 irreducible k-points) on 32 vCPUs.", "Together these used 20 vCPU-hours."]}}